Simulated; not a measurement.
{"formula": "Fe4Ir15Pd", "space_group": "P4/mmm", "property": "magnetic ground state among collinear orders", "method": {"name": "r²SCAN", "program": "dft", "known_error": "On metals of V to Ni other than oxides and halides in our tests, it told rightly whether a magnet has a net moment or is an antiferromagnet in 82 of 96, made strong magnets' net moments 14% too large on average, and gave moments to 13 of 22 that have no magnetic order. Its competing phases and elements may have used any of our builds. Put on one zero, their energies agreed within 0.13 meV per atom in nine of ten, but about one magnetic run in fifty ended in another state."}, "notes": ["The moments are spins alone, and a site's is that within a sphere whose radius is about 0.4 of its atom's shortest bond.", "A label such as Fe1 counts that element's sites, in the structure's order.", "The values with spin–orbit coupling rest on a further run, with no atom moved and the spins started along c. All the others leave it out.", "r²SCAN puts the magnetic metals Cr, Fe and Co too low in energy beside many of their compounds, so one that has been made can seem unstable, most of all where that element is among its competing phases.", "Plain r²SCAN's moments in the antiferromagnetic metals that we tested were about right where the measured ones are large, but 1 to 2 μB too high where those are about 2 μB or less. Plain r²SCAN also gives moments, small or large, to many metals that have no magnetic order."], "caution": "Some of these results are doubtful; see the notes after them.", "structure": {"cell": {"a": 3.815, "c": 19.087}, "sites": [["Fe", "2g", 0, 0, 0.2004], ["Fe", "2g", 0, 0, 0.4002], ["Ir", "1c", 0.5, 0.5, 0], ["Ir", "2e", 0, 0.5, 0.5], ["Ir", "2h", 0.5, 0.5, 0.202], ["Ir", "2h", 0.5, 0.5, 0.4006], ["Ir", "4i", 0, 0.5, 0.1031], ["Ir", "4i", 0, 0.5, 0.3011], ["Pd", "1a", 0, 0, 0]], "relaxed_in": "r²SCAN", "starting_structure": "a calculated one from the Alexandria database"}, "values": {"magnetic_order": "antiferromagnetic", "kind_of_order_is_decided_in_this_method": true, "net_moment_μB_per_formula_unit": 0.0, "site_moments_μB": {"Fe1": [3.19, -3.19], "Fe2": [3.22, -3.22], "Ir2": [0.05, -0.05, 0.0], "Pd": [0.04, -0.04]}, "with_spin_orbit": {"sizes_of_spin_moments_μB": {"Fe": 3.19}}, "without_it_on_the_same_k_points": {"sizes_of_spin_moments_μB": {"Fe": 3.22}}, "list_of_orders": [{"order": "the ground state's order (spins opposed in none of the Fe2–Fe2 pairs at 3.80 Å, all of the Fe1–Fe2 pairs at 3.81 Å, half of the Fe1–Fe1 pairs at 3.82 Å, half of the Fe2–Fe2 pairs at 3.82 Å and none of the Fe1–Fe1 pairs at 7.65 Å)", "energy_meV_per_magnetic_atom": -86}, {"order": "spins opposed in all of the Fe2–Fe2 pairs at 3.80 Å, none of the Fe1–Fe2 pairs at 3.81 Å, half of the Fe1–Fe1 pairs at 3.82 Å, half of the Fe2–Fe2 pairs at 3.82 Å and none of the Fe1–Fe1 pairs at 7.65 Å", "energy_meV_per_magnetic_atom": -79}, {"order": "spins opposed in none of the Fe2–Fe2 pairs at 3.80 Å, all of the Fe1–Fe2 pairs at 3.81 Å, half of the Fe1–Fe1 pairs at 3.82 Å, half of the Fe2–Fe2 pairs at 3.82 Å and all of the Fe1–Fe1 pairs at 7.65 Å", "energy_meV_per_magnetic_atom": -76}, {"order": "parallel spins", "energy_meV_per_magnetic_atom": 0}]}, "ground_state": {"method": "r²SCAN", "program": "dft", "energy_above_hull_meV_per_atom": 65}, "notes_on_the_results": {"notes": ["By their coarse meshes of k-points, the list's energies can be several meV off.", "Spins are opposed in all of the Fe1–Fe2 pairs at 3.81 Å and in 2/5 of the Fe2–Fe2 pairs at 3.81 Å.", "This is the lowest state found from 27 collinear starts. The list's distances and energies, per Fe, are from rougher runs with fewer k-points, on the structure relaxed from parallel spins. With the two compared states relaxed and with the full k-points, this state lies 83 meV per Fe below parallel spins. The list leaves out further states, from −76 up."]}}